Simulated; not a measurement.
{"formula": "CaV2O5", "space_group": "Pmmn", "property": "electric field gradients and quadrupole couplings", "method": {"name": "r²SCAN+U (U = 1 eV on V)", "program": "dft", "known_error": "In our tests on 74 crystals, none a known magnet or with a U, 83 quadrupole couplings lay typically 10% from the measured ones, but small ones can be far off, and in four salts with nearly degenerate d orbitals Fe's Mössbauer splittings were mostly 1.6 to 3 times too large."}, "notes": ["The gradients are for atoms at rest. Vzz is the tensor's principal value of largest size. A coupling is the size of eQVzz/h, for the isotope's tabulated quadrupole moment Q (Stone, IAEA, INDC(NDS)-0833, 2021). A site's number counts its element's sites in the structure's order.", "The gradients are those of the magnetic state, whose order, uneven filling of the orbitals or slight distortion can give a site a gradient or an asymmetry that the structure's symmetry forbids. Where it makes a site's atoms differ, the largest is given. An NQR line leaves out the hyperfine field of that order, which would split it.", "The remaining notes are on the crystal's structure and ground state.", "r²SCAN+U can choose the wrong magnetic order, or give one to a crystal that really has none.", "A U can give moments to a compound with one d electron that really has none, as it does the metal SrVO₃, and VO₂, whose ions really pair."], "caution": "Some of these results are doubtful; see the notes after them.", "values": {"sites": {"Ca": {"Vzz_1e21_V_per_m2": -2.93, "asymmetry": 0.18, "isotope": "43Ca", "quadrupole_coupling_size_MHz": 2.89, "highest_NQR_line_MHz": 0.618}, "V": {"Vzz_1e21_V_per_m2": 8.92, "asymmetry": 0.37, "Vzz_axis": "towards a neighbouring O", "isotope": "51V", "quadrupole_coupling_size_MHz": 11.2, "highest_NQR_line_MHz": 2.37}, "O1": {"Vzz_1e21_V_per_m2": -5.3, "asymmetry": 0.91, "isotope": "17O", "quadrupole_coupling_size_MHz": 3.28, "highest_NQR_line_MHz": 0.881}, "O2": {"Vzz_1e21_V_per_m2": -3.02, "asymmetry": 0.65, "isotope": "17O", "quadrupole_coupling_size_MHz": 1.87, "highest_NQR_line_MHz": 0.525}, "O3": {"Vzz_1e21_V_per_m2": -1.17, "asymmetry": 0.56, "isotope": "17O", "quadrupole_coupling_size_MHz": 0.725, "highest_NQR_line_MHz": 0.206}}}, "structure": {"origin_choice": 2, "cell": {"a": 3.57, "b": 11.334, "c": 4.94}, "sites": [["Ca", "2a", 0.25, 0.25, 0.1527], ["V", "4e", 0.25, 0.5966, 0.3876], ["O", "2b", 0.25, 0.75, 0.546], ["O", "4e", 0.25, 0.0745, 0.4645], ["O", "4e", 0.25, 0.624, 0.0597]], "relaxed_in": "r²SCAN+U (U = 1 eV on V)", "starting_structure": "a calculated one from the Materials Project"}, "ground_state": {"method": "r²SCAN+U", "program": "dft", "energy_above_hull_meV_per_atom": 0, "magnetic_order": "antiferromagnetic"}, "notes_on_the_results": {"notes": ["By Löwdin's projections, V's d orbitals hold 3.25 electrons, and dxy + dx²−y² − (dxz + dyz)/2 − dz² is +0.43, with z along the axis of Vzz. These counts move charge from anions to cations, so they compare only between sites with like neighbours, and to about 0.03 electron. A positive imbalance makes Vzz more positive, but uneven p orbitals, which aren't counted, often outweigh it.", "Where the asymmetry is near 1, Vzz's sign and axis say little.", "The remaining notes are on the crystal's structure and ground state.", "The electrons with a U may settle in several states, and this is the lowest that a search found in this cell."]}, "run_times": {"this_property": ["r²SCAN+U single point with electric field gradients (16 atoms, 216 k-points, spin-polarised): 29 s on 16 vCPUs (Intel Xeon).", "r²SCAN+U single point (16 atoms, 216 k-points, spin-polarised): 19 s on 16 vCPUs (AMD EPYC).", "Together these used 13 vCPU-minutes."]}}